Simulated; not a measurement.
{"formula": "BaPtSbO6", "space_group": "P312", "property": "electric field gradients and quadrupole couplings", "method": {"name": "r²SCAN", "program": "dft", "known_error": "In our tests on 74 crystals, none a known magnet or with a U, 83 quadrupole couplings lay typically 10% from the measured ones, but small ones can be far off, and in four salts with nearly degenerate d orbitals Fe's Mössbauer splittings were mostly 1.6 to 3 times too large."}, "notes": ["The gradients are for atoms at rest. Vzz is the tensor's principal value of largest size. A coupling is the size of eQVzz/h, for the isotope's tabulated quadrupole moment Q (Stone, IAEA, INDC(NDS)-0833, 2021).", "Spin–orbit coupling is left out, which can move the gradients at and beside Pt and Sb. In our tests it moved some heavy elements' by next to nothing, and Bi's in Bi₂Se₃ by over half.", "The remaining notes are on the crystal's structure and ground state.", "Without a U, r²SCAN can turn an insulating oxide or halide with moments into a metal.", "The magnetic orders were compared without spin–orbit coupling, which is strong on Pt, and can change which is lowest.", "r²SCAN can give a metal moments that are too large, or that the real one lacks, and can choose the wrong order."], "caution": "Some of these results are doubtful; see the notes after them.", "structure": {"cell": {"a": 5.289, "c": 5.819}, "sites": [["Ba", "1a", 0, 0, 0], ["Pt", "1d", "1/3", "2/3", 0.5], ["Sb", "1f", "2/3", "1/3", 0.5], ["O", "6l", 0.0025, 0.3797, 0.3097]], "relaxed_in": "r²SCAN", "starting_structure": "a calculated one from the Alexandria database"}, "values": {"sites": {"Ba": {"Vzz_1e21_V_per_m2": -13.5, "asymmetry": 0.19, "isotope": "137Ba", "quadrupole_coupling_size_MHz": 77.1, "highest_NQR_line_MHz": 38.8}, "Pt": {"Vzz_1e21_V_per_m2": null}, "Sb": {"Vzz_1e21_V_per_m2": 9.13, "asymmetry": 0.25, "Vzz_axis": "at 72° to its shortest bond (to O)", "isotope": "121Sb", "quadrupole_coupling_size_MHz": 120, "highest_NQR_line_MHz": 35.5}, "O": {"Vzz_1e21_V_per_m2": -11.3, "asymmetry": 0.88, "isotope": "17O", "quadrupole_coupling_size_MHz": 6.99, "highest_NQR_line_MHz": 1.89}}}, "ground_state": {"method": "r²SCAN", "program": "dft", "energy_above_hull_meV_per_atom": 52, "magnetic_order": "ferromagnetic", "kind_of_order_is_decided_in_this_method": false}, "notes_on_the_results": {"notes": ["In 10²¹ V/m², Vzz comes out as −22.4 (asymmetry 0.28) at Pt. That isn't given as a value, since it's what is left of large parts that cancel, on which our codes have disagreed.", "By Löwdin's projections, Sb's p orbital along the axis of Vzz holds 0.57 electrons, and the two across it 0.59 each on average. These counts move charge from anions to cations, so they compare only between sites with like neighbours, and to about 0.03 electron. In our tests an imbalance of under 0.2 electron followed the gradient poorly.", "At Ba and O, a coarser mesh of k-points may change the gradient by up to a quarter, or by 0.04 × 10²¹ V/m² where it is small.", "The gradients are those of the magnetic state, whose order, uneven filling of the orbitals or slight distortion can give a site a gradient or an asymmetry that the structure's symmetry forbids. Where it makes a site's atoms differ, the largest is given. Vzz runs from −11.3 to +8.6 at O. An NQR line leaves out the hyperfine field of that order, which would split it.", "Where the asymmetry is near 1, Vzz's sign and axis say little.", "The remaining notes are on the crystal's structure and ground state.", "The magnetic order is undecided, since the lowest states are too close to rank with confidence.", "A distortion to a lower symmetry strains the crystal by up to 1.5% and shifts atoms by up to 0.04 Å, which is averaged out in the structure that is given."]}, "run_times": {"this_property": ["r²SCAN single point with electric field gradients, 2 runs (9 atoms, spin-polarised): 79 s (1,440 k-points) and 2.8 min (2,800 k-points) on 16 vCPUs (AMD EPYC).", "r²SCAN single point (9 atoms, 700 k-points, spin-polarised): 49 s on 16 vCPUs (AMD EPYC).", "Together these used 79 vCPU-minutes."]}}